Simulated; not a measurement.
{"formula": "Sr2MgOsO6", "space_group": "I4/m", "property": "electric field gradients and quadrupole couplings", "method": {"name": "r²SCAN", "program": "dft", "known_error": "In our tests on 74 crystals, none a known magnet or with a U, 83 quadrupole couplings lay typically 10% from the measured ones, but small ones can be far off, and in four salts with nearly degenerate d orbitals Fe's Mössbauer splittings were mostly 1.6 to 3 times too large."}, "notes": ["Spin–orbit coupling is left out, which can move the gradients at and beside Os. In our tests it moved some heavy elements' by next to nothing, and Bi's in Bi₂Se₃ by over half.", "The gradients are those of the magnetic state, whose order, uneven filling of the orbitals or slight distortion can give a site a gradient or an asymmetry that the structure's symmetry forbids.", "The remaining notes are on the crystal's structure and ground state.", "Without a U, r²SCAN can turn an insulating oxide or halide with moments into a metal.", "The magnetic orders were compared without spin–orbit coupling, which is strong on Os, and can change which is lowest.", "r²SCAN can give a metal moments that are too large, or that the real one lacks, and can choose the wrong order."], "caution": "Some of these results are doubtful; see the notes after them.", "values": {"sites": null}, "structure": {"cell": {"a": 5.548, "c": 7.934}, "sites": [["Sr", "4d", 0, 0.5, 0.25], ["Mg", "2a", 0, 0, 0], ["Os", "2b", 0, 0, 0.5], ["O", "4e", 0, 0, 0.258], ["O", "8h", 0.2286, 0.2873, 0]], "relaxed_in": "r²SCAN", "starting_structure": "a calculated one from the Materials Project"}, "ground_state": {"method": "r²SCAN", "program": "dft", "energy_above_hull_meV_per_atom": 0, "magnetic_order": "ferromagnetic"}, "notes_on_the_results": {"notes": ["The gradients are for atoms at rest. Vzz is the tensor's principal value of largest size, in 10²¹ V/m², and η its asymmetry. C_Q is the size of eQVzz/h, for ¹⁸⁹Os, which has spin 3/2 and Q = +860 mb (Stone, IAEA, INDC(NDS)-0833, 2021). A site's number counts its element's sites in the structure's order. None is given as a value, since a gradient at Os didn't settle.", "The gradient at Os didn't settle, since its Vzz of about +0.19 changes by 0.21 on a coarser mesh of k-points.", "Vzz at other sites: Sr −2.19, Mg +0.16, O1 +4.60, O2 +4.50.", "At another element's site that isn't called unsure, a coarser mesh of k-points may change the gradient by up to a quarter, or by 0.04 × 10²¹ V/m² where it is small.", "The remaining notes are on the crystal's structure and ground state.", "The Os ions lie on a symmetry axis and, by a rough count from the net moment, may have their d level partly filled. Uniform strains that split it led to no clearly lower state, but no run started from a Jahn–Teller distortion that alternates from ion to ion. So r²SCAN could have missed a gap that needs such a distortion, or an order of the orbitals or charges."]}, "run_times": {"this_property": ["r²SCAN single point with electric field gradients, 2 runs (10 atoms, spin-polarised, 800 eV cutoff): 89 s (12×12×12 k-mesh) and 95 s (15×15×15 k-mesh) on 16 vCPUs (AMD EPYC)."]}}